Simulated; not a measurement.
{"formula": "TaNbW", "space_group": "C2/m", "property": "plasma frequency and Fermi velocity", "method": {"name": "r²SCAN", "program": "The DFT code and BoltzTraP2 26.3.1", "known_error": "In our tests on 28 metals, its plasma frequencies missed the measured ones by 13% in the median and were mostly too high, most of all in the magnets Fe and FeSn, at 1.7 and 2.6 times the measured."}, "notes": ["BoltzTraP2 interpolated the bands from 4323 irreducible k-points. The sums over the Fermi surface are at 300 K, without spin–orbit coupling. The plasma frequency is Drude's, unscreened. All electrons are taken to have one mean free path λ, which isn't calculated. Correlations that make electrons heavier are left out."], "caution": "The crystal's structure or ground state is in some doubt; see the notes after the results.", "values": {"plasma_frequency_eV": 6.81, "rms_fermi_velocity_1e5_m_per_s": 5.69, "resistivity_times_mean_free_path_1e-16_ohm_m2": 6.55, "lowest_plasma_frequency_eV": 5.3, "highest_plasma_frequency_eV": 7.47, "resistivity_times_mean_free_path_along_best_axis_1e-16_ohm_m2": 5.37, "resistivity_times_mean_free_path_along_worst_axis_1e-16_ohm_m2": 11.0}, "structure": {"cell": {"a": 10.329, "b": 3.242, "c": 6.487, "beta": 108.03}, "sites": [["Ta", "4i", 0.1599, 0, 0.0805], ["Nb", "4i", 0.1623, 0, 0.5807], ["W", "4i", 0.4979, 0, 0.2502]], "relaxed_in": "r²SCAN", "starting_structure": "a calculated one from the Alexandria database"}, "ground_state": {"method": "r²SCAN", "program": "dft", "energy_above_hull_meV_per_atom": 19, "magnetic_order": "none"}, "notes_on_the_results": {"notes": ["The plasma frequency is 7.47 eV along b, 7.43 along c and 5.30 normal to the bc plane, with a root mean square of 6.81. On their own k-mesh, these sums have 0.94 states per eV and atom at the Fermi level.", "The resistivity times λ is 5.37 × 10⁻¹⁶ Ω m² along b, 5.52 along c and 11.0 normal to the bc plane, with a harmonic mean of 6.55.", "The remaining notes are on the crystal's structure and ground state.", "Learned potentials relaxed some other structures of this formula and put them higher, and DFT didn't calculate them, so one may still be lower."]}, "run_times": {"this_property": ["r²SCAN single point with band energies, 9 runs (6 atoms, 480 k-points): from 5 s (bands at 218 k-points) to 30 s (bands at 1,441 k-points) on 16 vCPUs, summing to 2.4 min.", "BoltzTraP2, band interpolation and Boltzmann transport, 3 runs (6 atoms, 7 bands): from 12 s (218 irreducible k-points) to 16 s (1,472 irreducible k-points) on 4 vCPUs (AMD EPYC), summing to 40 s.", "BoltzTraP2, band interpolation and Boltzmann transport (6 atoms, 7 bands, 4,323 irreducible k-points): 1.8 min on 32 vCPUs (AMD EPYC).", "Together these used 98 vCPU-minutes."]}}